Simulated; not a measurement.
{"formula": "Sc4CNS2", "space_group": "P2/m", "property": "relaxed structure and formation energy", "method": {"name": "r²SCAN", "program": "dft", "known_error": "On compounds other than oxides and halides in our tests, it missed measured formation enthalpies by 0.06 eV per atom and volumes by 1.6% on average. Its competing phases and elements may have used any of our builds. Put on one zero, their energies agreed within 0.13 meV per atom in nine of ten, but about one magnetic run in fifty ended in another state."}, "notes": ["A learned potential took the relaxation's first steps, and DFT finished it. No distortion of lower symmetry was looked for, except any that an order of spins or orbitals brings, so the crystal may be unstable against one.", "The hull is built from a list of measured and predicted phases of these elements, in the same method. Most of those were relaxed by a learned potential and then loosely by DFT, which in a few left the potential's cell as it was.", "In our tests the cohesive energies of 22 transition metals missed by 0.4 eV per atom on average, and a compound carries its elements' errors in proportion.", "The states at the Fermi level are averaged over about 0.1 eV.", "A label such as Sc1 counts that element's sites, in the structure's order.", "The formation energy is relative to hcp Sc (ferromagnetic in r²SCAN, unlike the real metal; the moments lower that metal by about 40 meV per Sc atom), graphite, N₂ molecules and orthorhombic S₈.", "Our list of phases has no other structure of this formula, so none was compared."], "values": {"formation_energy_eV_per_atom": -1.853, "energy_above_hull_meV_per_atom": 24, "cohesive_energy_eV_per_atom": 6.16, "band_gap_eV": 0.0, "states_at_fermi_level_per_eV_per_atom": 0.24, "unenhanced_sommerfeld_coefficient_mJ_per_K2_per_mol_of_atoms": 0.57, "density_g_per_cm3": 3.8, "volume_Å3_per_atom": 14.73, "magnetic_order": "none", "dimensions_of_bonding": 3, "is_polar": false, "nearest_neighbours_Å": {"Sc–C": 2.3, "Sc–N": 2.31, "Sc–S": 2.6}, "neighbours": {"Sc1": "1 C at 2.30 Å, 2 N at 2.31 Å, 3 S (2 at 2.61 and 1 at 2.62 Å) and 9 Sc at 3.12 to 3.42 Å [ScCN₂S₃ octahedron, angles 81 to 95°]", "Sc2": "2 C at 2.31 Å, 1 N at 2.32 Å, 3 S (1 at 2.60 and 2 at 2.61 Å) and 9 Sc at 3.12 to 3.42 Å [ScC₂NS₃ octahedron, angles 82 to 95°]", "C": "6 Sc (2 at 2.30 and 4 at 2.31 Å)", "N": "6 Sc (4 at 2.31 and 2 at 2.32 Å)", "S1": "6 Sc (2 at 2.60 and 4 at 2.61 Å)", "S2": "6 Sc (4 at 2.61 and 2 at 2.62 Å)"}, "lowest_mixture_of_other_formulas": [{"formula": "Sc3CS2", "space_group": "C2/m", "share_of_atoms": 0.75, "formation_energy_eV_per_atom": -1.777, "structure_is_by_analogy": true}, {"formula": "ScN", "space_group": "Fm-3m", "share_of_atoms": 0.25, "formation_energy_eV_per_atom": -2.18, "structure_is_from": "the Materials Project"}], "energy_above_that_mixture_meV_per_atom": 24}, "structure": {"cell": {"a": 5.903, "b": 3.414, "c": 6.171, "beta": 108.62}, "sites": [["Sc", "2m", 0.2632, 0, 0.7945], ["Sc", "2n", 0.2355, 0.5, 0.2081], ["C", "1a", 0, 0, 0], ["N", "1e", 0.5, 0.5, 0], ["S", "1f", 0, 0.5, 0.5], ["S", "1g", 0.5, 0, 0.5]], "relaxed_in": "r²SCAN", "before_relaxation": {"source": "a calculated one from the Alexandria database", "space_group": "P2/m", "cell": {"a": 5.919, "b": 3.421, "c": 6.184, "beta": 108.58}, "sites": [["Sc", "2m", 0.2635, 0, 0.7943], ["Sc", "2n", 0.2354, 0.5, 0.2087], ["C", "1a", 0, 0, 0], ["N", "1e", 0.5, 0.5, 0], ["S", "1f", 0, 0.5, 0.5], ["S", "1g", 0.5, 0, 0.5]]}}, "notes_on_the_results": {"notes": ["Through its 1 C, 2 N and 3 S, Sc1 shares edges with 12 Sc, and corners with 6 Sc (Sc–C/N/S–Sc 180°). Through its 2 C, 1 N and 3 S, Sc2 shares edges with 12 Sc, and corners with 6 Sc (Sc–C/N/S–Sc 180°).", "No lower state came from starting with parallel spins."]}, "run_times": {"relaxation_and_ground_state": ["The learned potential PET-MAD, first guess at the structure, which DFT may not use (8 atoms): 11 s on 4 vCPUs (Intel Xeon).", "r²SCAN single point, 4 runs (8 atoms): from 8 s (250 k-points, light settings) to 17 s (250 k-points, spin-polarised, light settings) on 4 vCPUs (AMD EPYC), summing to 47 s.", "r²SCAN single point (8 atoms, 756 k-points): 6 s on 16 vCPUs (AMD EPYC).", "r²SCAN relaxation (8 atoms, 336 k-points, 5 steps): 10 s on 16 vCPUs (AMD EPYC).", "r²SCAN single point with band energies (8 atoms, 384 k-points, bands at 514 k-points): 10 s on 16 vCPUs (AMD EPYC).", "Together these used 11 vCPU-minutes."]}}